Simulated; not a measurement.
{"formula": "Ag2CdSiTeSe3", "space_group": "Cm", "property": "self-trapping of a carrier as a small polaron", "of": {"carrier": "electron"}, "method": {"name": "r²SCAN+rVV10 supercell at one k-point, searched from several distortions in PBEsol, with the carrier's self-interaction avoided by taking its energy from an orbital of the distorted, neutral cell and its forces from a run with a twentieth of it", "program": "VASP 6.6.1, with our DFT code for the permittivities", "known_error": "In 34 cases in oxides and halides, of which only three were free holes, it agreed with measurement on whether a carrier traps itself."}, "notes": ["A starting distortion around a single atom was calculated for Cd and Si, and for no other element.", "Only a few of the crystal's bonds and sites were distorted, so a trap elsewhere isn't ruled out.", "The values leave out spin–orbit coupling.", "The remaining notes are on the crystal's structure and ground state.", "r²SCAN+rVV10 puts Cu's and Ag's filled d levels too high, so such a compound's gap is typically 0.6 to 1.1 eV too narrow, and can close."], "structure": {"cell": {"a": 8.453, "b": 8.272, "c": 7.328, "beta": 124.04}, "sites": [["Ag", "4b", 0, 0.2284, 0], ["Cd", "2a", 0.4725, 0, 0.4823], ["Si", "2a", 0.965, 0, 0.4795], ["Te", "2a", 0.3234, 0, 0.7419], ["Se", "2a", 0.8543, 0, 0.7006], ["Se", "4b", 0.3675, 0.2787, 0.2518]], "relaxed_in": "r²SCAN+rVV10", "starting_structure": "a calculated one from the Open Quantum Materials Database"}, "values": {"trapping_energy_eV": 0.0}, "ground_state": {"method": "r²SCAN+rVV10", "program": "our DFT code", "energy_above_hull_meV_per_atom": 62, "magnetic_order": "none"}, "notes_on_the_results": {"notes": ["The supercell has 48 atoms, and its images lie 11.1 Å apart. In that cell, at one mean-value k-point, away from Γ, VASP relaxed two starting distortions with PBEsol, in which none bound the electron, and then the likeliest of them with r²SCAN+rVV10. In r²SCAN+rVV10, at that k-point, the undistorted cell's lowest empty orbital is 39% on Se, 26% on Cd, 15% on Te, 11% on Ag and 10% on Si, counting only what lies within spheres about the atoms, which would miss much of it if it is s-like.", "No self-trapped electron was found. From the likeliest starting structure it spread too far to count as localised in both functionals, even when the forces that it exerts on the atoms were artificially increased. So the trapping energy is given as 0. A large polaron, wider than the cell, isn't ruled out."]}, "run_times": {"this_property": ["Our DFT code, r²SCAN single point, 2 runs (8 atoms): 11 s (45 k-points) and 22 s (180 k-points) on 4 vCPUs (AMD EPYC).", "Our DFT code, r²SCAN single point with band energies (8 atoms, 120 k-points, bands at 195 k-points): 22 s on 16 vCPUs (AMD EPYC).", "Our DFT code, r²SCAN single point with band energies, 2 runs (8 atoms, 120 k-points, bands at 15 k-points): 28 to 32 s each on 4 vCPUs (Intel Xeon).", "Our DFT code, r²SCAN DFPT Γ-point phonons, permittivity and Born charges with their ground state (8 atoms, 180 k-points, further k-points of its own for the field's response): 2.6 min on 16 vCPUs (AMD EPYC).", "pydefect, finite-size charge corrections, 2 runs: 3 s each on 4 vCPUs (AMD EPYC)."]}}